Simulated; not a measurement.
{"formula": "BaMn2As2", "space_group": "I4/mmm", "property": "relaxed structure and ground state", "method": {"name": "vdW-DF2", "program": "VASP 6.6.1", "in_general": "The crystal is relaxed with density functional theory in VASP, a plane-wave PAW code, using vdW-DF2, a nonlocal van der Waals functional, with spin. DFT starts from a learned potential's guess (PET-MAD or PET-OMat) where that lies near the starting structure, and from the starting structure too where the guess goes far. A few collinear magnetic orders are tried wherever a moment survives, and the relaxation keeps the starting symmetry unless such an order lowers it. All this is at 0 K, for perfectly ordered crystals, without zero-point energy, spin–orbit coupling or a Hubbard U. VASP gives the energies, forces and stresses, and our own optimiser moves the atoms and the cell, with the stress corrected for the finite cutoff.", "caveats": ["This functional's exchange is a GGA's, which makes a magnetic insulator's gap far too narrow, or closes it. In our test rev-vdW-DF2 gave NiCl₂ 1.0 eV, where HSE06 gave 4.2."]}, "notes": ["This functional's exchange is a GGA's, which makes a magnetic insulator's gap far too narrow, or closes it. In our test rev-vdW-DF2 gave NiCl₂ 1.0 eV, where HSE06 gave 4.2."], "structure": {"cell": {"a": 4.208, "c": 13.882}, "sites": [["Ba", "2a", 0, 0, 0], ["Mn", "4d", 0, 0.5, 0.25], ["As", "4e", 0, 0, 0.3574]], "relaxed_in": "vdW-DF2", "starting_structure": "a calculated one from the Materials Project", "before_relaxation": {"space_group": "I4/mmm", "cell": {"a": 4.264, "c": 13.381}, "sites": [["Ba", "2a", 0, 0, 0], ["Mn", "4d", 0, 0.5, 0.25], ["As", "4e", 0, 0, 0.3619]]}}, "values": {"volume_Å3_per_atom": 24.58, "density_g_per_cm3": 5.36, "formation_energy_eV_per_atom": -0.672, "band_gap_eV": 0.31, "least_direct_gap_eV": 0.39, "magnetic_order": "antiferromagnetic", "net_spin_moment_μB_per_formula_unit": 0.0, "largest_atomic_spin_moment_μB": 3.54}, "notes_on_the_results": {"notes": ["Relaxed BaMn₂As₂: space group I4/mmm, 5 atoms in the primitive cell, 24.58 Å³ per atom, 5.36 g/cm³", "Neighbours: Ba has 8 As at 3.57 Å [BaAs₈ cube]. Mn has 4 As at 2.58 Å and 4 Mn at 2.98 Å [MnAs₄ tetrahedron]. As has 4 Mn at 2.58 Å and 4 Ba at 3.57 Å.", "DFT ends in this structure both from the starting structure and from a learned potential's guess.", "Formation energy: −0.672 eV per atom, from bcc Ba (space group Im-3m), antiferromagnetic γ-Mn (space group I4/mmm, not its usual form) and grey As (space group R-3m).", "Magnetism: antiferromagnetic, with no net moment. Spins are opposed in all of the Mn–Mn pairs at 2.98 Å and in none at 4.21 Å. The spins form alternating (101) layers, 2.0 Å apart. The moments within atomic spheres, whose radii are about 0.4 of each atom's shortest bond and so grow with it, are Mn ±3.54 μB.", "This is the lowest state found from 24 collinear starts. On one structure close to the final one, rougher runs with fewer k-points give the states these energies in meV per Mn, by the share of Mn–Mn pairs that are opposed: this order (all at 2.98 Å and all at 6.94 Å), −415; all at 2.98 Å and none at 6.94 Å, −403; half at 2.98 Å and none at 6.94 Å, −279; half at 2.98 Å and half at 6.94 Å, −219; parallel, 0. With each relaxed and with the full k-points, this state lies 371 meV per Mn below parallel spins. The list leaves out further states, from −2.8 up. In the list, the states at −279, −219 and 0 are metals.", "Band gap (vdW-DF2): 0.31 eV, indirect, from Γ to a point near k = (0, 0, 0.56). At their nearest, the two edges' k-points lie 0.25 Å⁻¹ apart. The least direct gap is 0.39 eV, at a point near k = (0, 0, 0.64). Here k is in the reciprocal axes of the conventional cell."]}, "run_times": {"this_calculation": ["VASP, vdW-DF2 single point, 44 runs: from 30 s (5 atoms, 243 k-points, light settings) to 6.1 min (10 atoms, 144 k-points, spin-polarised, light settings) on 16 vCPUs, summing to 89 min.", "VASP, vdW-DF2 single point, 4 runs (20 atoms, spin-polarised, light settings): from 7.5 min to 16 min (both of those: 108 k-points) on 32 vCPUs, summing to 44 min.", "The learned potential PET-OMat, finite-difference Hessian to precondition DFT's relaxation, 11 runs: from 8 s (10 atoms) to 16 s (5 atoms) on 4 vCPUs (Intel Xeon), summing to 2.1 min.", "VASP, vdW-DF2 relaxation, 10 runs (spin-polarised): from 3.1 min (5 atoms, 147 k-points, 3 steps) to 23 min (10 atoms, 120 k-points, 6 steps) on 16 vCPUs, summing to 73 min.", "VASP, vdW-DF2 relaxation (20 atoms, 24 k-points, spin-polarised, 6 steps): 22 min on 32 vCPUs (Intel Xeon).", "VASP, vdW-DF2 single point with band energies (5 atoms, 256 k-points, bands at 122 k-points, spin-polarised): 2.9 min on 16 vCPUs (AMD EPYC).", "Together these used 80 vCPU-hours."]}}